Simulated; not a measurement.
{"formula": "CaZnSi3O8", "space_group": "P-1", "property": "spin–orbit splittings at the band edges", "method": {"name": "r²SCAN with spin–orbit coupling", "program": "dft", "known_error": "In our tests on 11 semiconductors with no atom heavier than tellurium, r²SCAN's split-off energies were typically 5% under the measured ones (in Carrier and Wei, arXiv:cond-mat/0403409), while its gaps are usually too narrow, and its spin splittings have had only one test against measurement (Sakano et al., arXiv:1205.3005)."}, "notes": ["The bands, and so the gap, were made self-consistent with spin–orbit coupling, with no atom moved.", "The crystal has an inversion, which with time reversal keeps every level twofold, so no band's spins are split.", "Coordinates of k are in the reciprocal axes of the conventional cell.", "The remaining notes are on the crystal's structure and ground state.", "The gap in r²SCAN is typically 20 to 30% too narrow, by our tests."], "values": {"r²SCAN_gap_without_the_coupling_eV": 4.83, "r²SCAN_gap_with_the_coupling_eV": 4.83, "valence_top_at": "near k = (0.04, 0, 0.29)", "conduction_bottom_at": "Γ", "valence_spin_splitting_meV": 0, "valence_spin_splitting_coefficient_α_eV_Å": 0, "conduction_spin_splitting_meV": 0, "conduction_spin_splitting_coefficient_α_eV_Å": 0}, "structure": {"cell": {"a": 7.214, "b": 8.117, "c": 7.963, "alpha": 53.88, "beta": 73.66, "gamma": 63.74}, "sites": [["Ca", "2i", 0.1484, 0.2241, 0.0454], ["Zn", "2i", 0.2057, 0.6754, 0.6367], ["Si", "2i", 0.2483, 0.3336, 0.3399], ["Si", "2i", 0.3084, 0.9181, 0.7771], ["Si", "2i", 0.3687, 0.7246, 0.2213], ["O", "2i", 0.0492, 0.4038, 0.2271], ["O", "2i", 0.175, 0.791, 0.8045], ["O", "2i", 0.2315, 0.1714, 0.589], ["O", "2i", 0.2656, 0.8446, 0.3468], ["O", "2i", 0.2738, 0.5418, 0.2985], ["O", "2i", 0.2826, 0.9293, 0.9825], ["O", "2i", 0.3845, 0.3696, 0.7913], ["O", "2i", 0.4448, 0.2026, 0.2489]], "relaxed_in": "r²SCAN", "starting_structure": "a measured one from the Crystallography Open Database"}, "ground_state": {"method": "r²SCAN", "program": "dft", "energy_above_hull_meV_per_atom": 4, "magnetic_order": "none"}, "notes_on_the_results": {"notes": ["Without the coupling, neither edge is a threefold level that lies clear of the other bands, so no split-off energy is given.", "The remaining notes are on the crystal's structure and ground state.", "The crystal's relaxation began in space group P-1 with 52 atoms in the primitive cell, and ended within 0.03 Å of a smaller cell in that group."]}, "run_times": {"this_property": ["r²SCAN+SOC single point with band energies (26 atoms, 36 k-points, with a search for the band edges over many further k-points): 24 s on 16 vCPUs (AMD EPYC)."]}}